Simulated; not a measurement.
{"step": "the O vacancy + H₂ → 2 H on its cations", "site": "a vacancy of O", "place": "2.1 Å into the amorphous InGaZnO₄ from interface 2, amorphous InGaZnO₄ over amorphous SiO₂", "stack": "amorphous SiO₂ on amorphous InGaZnO₄ (model 2)", "series": ["the reactions of one O vacancy (at O68, a vacancy of O) in a stack of amorphous SiO₂ on amorphous InGaZnO₄ (model 2), by the reagent", "the step the O vacancy + H₂ → 2 H on its cations, at the O vacancy of amorphous InGaZnO₄ in a stack of amorphous SiO₂ on amorphous InGaZnO₄ (model 2), by its depth at interface 2, amorphous InGaZnO₄ over amorphous SiO₂"], "model": "The clean cell has 245 atoms and is 11.0 × 11.0 Å in the plane. It repeats 14 Å of amorphous InGaZnO₄ and 13 Å of amorphous SiO₂, with no vacuum. The periodic stack has 14 Å of amorphous InGaZnO₄ and 13 Å of amorphous SiO₂, with two abrupt interfaces and no hydrogen. Both glasses were melted and quenched together, with walls to keep their cations from mixing, on the learned potential NEP89, and then annealed on the learned potential PET-MAD, while a restraint kept the layers from polarising along the normal. This one was chosen from 8 that r²SCAN relaxed, by their energies, gaps, built-in fields and odd coordinations. r²SCAN aged it by keeping whichever of 280 local disturbances lowered it, and relaxed its atoms and its period at a fixed area. It is one model of many possible local structures.", "method": "Plane-wave PAW DFT in our DFT code, with waves that fade out about a cutoff of 510 eV and end at 561, the one k-point (¼, ¼, ¼) and 0.01 eV of Gaussian smearing. A model of springs sketched routes for this step, with its possible partners and the sides from which they meet. PET-MAD and another learned potential followed those, and proposed 5 routes. The meta-GGA r²SCAN took a single point at each one's top, and relaxed the ends of the lowest 1, with all atoms free in a fixed lattice. It ran a climbing-image nudged elastic band of five inner images on 1 of them. That path dipped under an end, so it was run again from the dip. The screened hybrid HSE06 then relaxed that route's ends and band again. The values in the double range-separated hybrid HISS are single points on HSE06's structures. The values in r²SCAN+rVV10 and the GGA RPBE are single points on r²SCAN's structures. The periodic images of each stage's fitted dipole are removed by this study's own model of layered dielectrics. Every functional's start, top and end were solved with a search for lower electronic states. This is one step at one site of one model, and another mechanism can be lower. The energies have no vibrations, tunnelling or temperature.", "known_errors": "Against 10 measured activation energies of H₂'s reaction with dangling bonds and of the H's loss, with zero-point terms, HSE06 was 0.35 eV off on average (16% of their size). That missed our marks, but beat predicting no change between like cases. The others' mean misses were: HISS 0.36 eV (17%), r²SCAN 0.39 eV (18%). At the Si and Ge of a channel, its barriers counted from H₂ in the gas were on average 0.33 eV too low (21%), and its energies to free an H atom 0.48 eV too high (18%). Some of the measured barriers count from H₂ dissolved in the oxide, which could move that first error by 0.1 eV (6%) either way. Those are all in Si, SiGe, SiC or SiO₂, and no other material's, passivant's or step's energy was checked. In 162 cases drawn at random, a wider search from another seed found a top over 0.1 eV lower in r²SCAN for 11, by up to 1.05 eV (65% of its barrier). In 124 cases, VASP's r²SCAN barrier on the same structures differed by 0.01 eV on average (0.9%). A site alone was relaxed once from the clean stack's structure, with no search for lower forms. ", "notes": ["In HSE06 and r²SCAN the start's H₂ is stretched, so it is bound to the site and not free.", "The two paths differ in whether In37–O139 changes, so some of the functionals' spread may come from that.", "In HSE06, HISS, r²SCAN, r²SCAN+rVV10 and RPBE the start has two electrons in the stack's own bands, or on atoms further from the site. Its energy then may depend on this thin cell, so no barrier or reaction energy uses it.", "In r²SCAN+rVV10 the top is lower with more unpaired spins than the path had, and has that state's energy, without a relaxation of its own."], "conventions": "The reaction energy is the end's less the start's. Each is this route's own local minimum, with the reactants or the products side by side, and their lowest form can lie well under it. Atoms keep their numbers in the clean stack, but for added ones and the site's own H, which follow those, and z runs across the layers. Each near atom is given in one periodic image, so a bond may cross the cell's edge. An IAO charge is an atom's charge in our DFT code's intrinsic atomic orbitals.", "bonds_in_HSE06": {"broken": ["H246–H247"], "formed": ["In26–H247", "In31–H246", "In37–O139", "In39–H246", "Zn53–H247"]}, "reverse_barrier_eV": {"HSE06": 1.25, "HISS": 1.59, "r²SCAN": 1.1, "r²SCAN+rVV10": 1.07, "RPBE": 0.71}, "eV over the neutral site alone and H₂ in the gas": {"top": {"HSE06": 1.31, "HISS": 1.33, "r²SCAN": 1.13, "r²SCAN+rVV10": 1.03, "RPBE": 1.59}, "end": {"HSE06": 0.06, "HISS": -0.26, "r²SCAN": 0.03, "r²SCAN+rVV10": -0.04, "RPBE": 0.88}}, "paths": {"HSE06": {"distance_along_it_angstrom": [0.0, 0.54, 1.31, 1.98, 2.75, 3.62, 4.42], "uncorrected_energy_eV": [0.0, 0.05, 0.24, 0.35, -0.36, -0.85, -0.9], "lengths_angstrom": {"Ga2–H246": [3.05, 2.93, 2.87, 3.05, 3.17, 2.94, 2.85], "In26–H247": [3.63, 3.48, 3.19, 2.75, 2.24, 1.88, 1.88], "In31–H246": [2.36, 2.35, 2.22, 1.99, 1.72, 1.78, 1.81], "In37–O139": [2.72, 2.68, 2.59, 2.53, 2.49, 2.4, 2.37], "In39–H246": [3.4, 3.18, 2.92, 2.69, 2.64, 2.29, 2.12], "Zn53–H247": [2.65, 2.64, 2.4, 2.0, 1.62, 1.61, 1.61], "H246–H247": [0.78, 0.76, 0.76, 0.82, 1.47, 1.92, 1.96]}}, "r²SCAN": {"distance_along_it_angstrom": [0.0, 0.71, 1.41, 1.96, 2.67, 3.59, 3.66], "uncorrected_energy_eV": [0.0, 0.08, 0.43, 0.04, -0.53, -0.68, -0.68], "lengths_angstrom": {"Ga2–H246": [3.0, 2.86, 3.07, 3.15, 3.02, 2.82, 2.82], "In26–H247": [3.54, 3.09, 2.82, 2.44, 1.93, 1.87, 1.87], "In31–H246": [2.34, 2.34, 1.99, 1.74, 1.74, 1.82, 1.82], "In39–H246": [3.36, 2.99, 2.74, 2.69, 2.47, 2.1, 2.1], "Zn53–H247": [2.65, 2.49, 1.99, 1.64, 1.59, 1.59, 1.59], "H246–H247": [0.78, 0.76, 0.82, 1.28, 1.83, 1.99, 1.99]}}}, "hydrogen's_vibrations_in_r²SCAN": {"moving_atoms_with_all_others_held": ["H246", "H247"], "harmonic_modes_per_cm": {"start": [320, 392, 668, 730, 1069, 3670], "top": [324, 405, 556, 672, 836, 2812], "end": [676, 761, 885, 981, 1481, 1815], "H₂ in the gas": [4437]}, "note": "The top's unstable mode needs atoms that are held here, so it isn't among these, and the top's zero-point term keeps a mode too many.", "zero_point_energy_to_add_eV": {"barrier": {"H": -0.077, "D": -0.055}, "top_over_H₂_in_the_gas": {"H": 0.07, "D": 0.05}, "reverse_barrier": {"H": -0.062, "D": -0.044}, "reaction_energy": {"H": -0.015, "D": -0.011}}}, "rates": {"about": "Estimates as (kT/h) exp(−barrier/kT), with any zero-point term above, and with no entropy or tunnelling. They are for atoms that already lie as at that end, so the supply of a reactant isn't in them. A barrier under 0.15 eV has none, nor has a path with no top between its ends, or an end that is held or that lies over a dip. The isotope ratio is from the harmonic partition functions of the modes above. An error of 0.1 eV is a factor of 18 at 125 °C, and of 6 at 400 °C.", "reverse at 125 °C": {"log10_per_second": {"HSE06": -2.1, "HISS": -6.4, "r²SCAN": -0.2, "r²SCAN+rVV10": 0.2, "RPBE": 4.7}, "spread_in_decades": 11.1, "rate_over_that_with_D_for_every_moving_H": 1.2}, "reverse at 400 °C": {"log10_per_second": {"HSE06": 4.3, "HISS": 1.7, "r²SCAN": 5.4, "r²SCAN+rVV10": 5.6, "RPBE": 8.3}, "spread_in_decades": 6.6, "rate_over_that_with_D_for_every_moving_H": 1.0}}, "electrons_in_HSE06": {"gap of amorphous InGaZnO₄, eV": 2.62, "start": {"iao_charges": {"H246": 0.11, "H247": -0.08, "Ga2": 1.0, "Zn53": 1.48, "In31": 1.3, "In39": 1.18}}, "top": {"iao_charges": {"H246": -0.08, "H247": -0.01, "Ga2": 0.99, "Zn53": 1.39, "In31": 1.25, "In39": 1.21}, "localised orbitals over the valence edge of amorphous InGaZnO₄": [{"eV": 2.65, "spin": "both", "filling": 1.0, "largest_shares": {"In26": 0.14, "Zn53": 0.12, "H247": 0.09, "O139": 0.09}}]}, "end": {"iao_charges": {"H246": -0.24, "H247": -0.38, "Ga2": 1.03, "Zn53": 1.49, "In31": 1.17, "In39": 1.18}, "localised orbitals over the valence edge of amorphous InGaZnO₄": [{"eV": 0.77, "spin": "both", "filling": 1.0, "largest_shares": {"H247": 0.25, "O139": 0.15, "H246": 0.1, "Zn53": 0.07}}]}}, "ends_in_HSE06": {"start": [{"atom": "H246", "bonds_angstrom": {"H247": 0.779}}, {"atom": "H247", "bonds_angstrom": {"H246": 0.779}}, {"atom": "Ga2", "bonds_angstrom": {"O73": 1.866, "O133": 1.927, "O225": 1.985, "O84": 2.016, "O231": 2.097}}, {"atom": "Zn53", "bonds_angstrom": {"O227": 1.863, "O135": 1.866, "O73": 1.932}, "bond_angles_degrees": [104.4, 118.6, 127.6]}, {"atom": "In31", "bonds_angstrom": {"O100": 1.988, "O101": 2.072, "O217": 2.109, "O124": 2.121, "O198": 2.461}}, {"atom": "In39", "bonds_angstrom": {"O70": 2.028, "O236": 2.07, "O231": 2.147, "O84": 2.204, "O101": 2.369}}], "end": [{"atom": "H246", "bonds_angstrom": {"In31": 1.814, "In39": 2.121}, "bond_angles_degrees": [115.8]}, {"atom": "H247", "bonds_angstrom": {"Zn53": 1.607, "In26": 1.875}, "bond_angles_degrees": [127.5]}, {"atom": "Ga2", "bonds_angstrom": {"O73": 1.855, "O133": 1.981, "O225": 1.995, "O231": 2.03, "O84": 2.068}}, {"atom": "Zn53", "bonds_angstrom": {"H247": 1.607, "O227": 1.878, "O135": 1.928, "O73": 2.079}, "bond_angles_degrees": [96.0, 98.7, 107.2, 111.9, 118.6, 120.0]}, {"atom": "In31", "bonds_angstrom": {"H246": 1.814, "O100": 2.019, "O101": 2.142, "O217": 2.167, "O124": 2.19}}, {"atom": "In39", "bonds_angstrom": {"O70": 2.067, "O236": 2.107, "H246": 2.121, "O231": 2.171, "O101": 2.243, "O84": 2.318}}]}, "near_atoms_in_HSE06_angstrom": {"start": {"H247": [-0.41, 0.1, -0.4], "H246": [-0.26, 0.85, -0.52], "Zn53": [1.38, 1.57, 0.88], "O227": [0.43, 2.5, -0.42], "In39": [-1.57, -2.0, 0.79], "In31": [-1.4, 0.12, -2.45], "Zn43": [1.27, -1.83, -1.35], "In26": [1.73, -1.63, 1.98], "O84": [-0.29, -1.1, 2.34], "O236": [0.01, -2.89, -0.21], "Ga2": [-1.07, 0.76, 2.42], "O124": [0.62, -0.48, -2.71], "O101": [-2.17, -1.52, -1.45], "O139": [2.49, -1.27, 0.06], "O231": [-2.66, -0.34, 1.59], "O73": [0.64, 1.46, 2.66], "O217": [-2.68, 1.37, -1.32], "O225": [-1.89, 2.28, 1.44], "O135": [3.23, 1.55, 1.15], "O198": [-1.21, 2.53, -2.96], "Si141": [-2.61, 2.76, -2.15], "O70": [-2.84, -3.4, 1.53], "In37": [4.55, -0.06, 1.37], "O100": [-2.09, 0.18, -4.32], "O133": [-2.31, 1.22, 3.82], "O81": [3.15, 3.83, -0.05], "Ga10": [-3.62, -0.33, 3.34], "Ga14": [3.44, 3.3, 1.82], "Zn51": [-2.44, 3.35, 3.2], "O65": [-2.36, -1.18, 4.5], "Si162": [-1.06, 0.51, -5.49], "Ga3": [-1.66, 0.39, 5.4]}, "top, those over 0.1 Å from the start": {"H247": [0.0, 0.0, 0.0], "H246": [-0.63, 0.21, -0.48], "Zn53": [1.33, 1.21, 0.89], "O227": [0.54, 2.51, -0.29], "In31": [-1.31, 0.15, -2.35], "Zn43": [1.43, -1.8, -1.4], "In26": [1.61, -1.46, 1.69], "O84": [-0.41, -1.13, 2.53], "O236": [0.09, -2.8, -0.19], "O139": [2.8, -1.33, -0.13], "O73": [0.57, 1.58, 2.79], "In37": [4.48, -0.09, 1.29], "O100": [-2.0, 0.14, -4.22]}, "end, those over 0.1 Å from the start": {"H247": [0.99, -0.22, 0.67], "H246": [-0.75, -0.06, -0.22], "Zn53": [1.3, 1.35, 0.8], "In39": [-1.52, -1.82, 0.67], "In31": [-1.16, 0.18, -1.98], "Zn43": [1.49, -1.8, -1.32], "In26": [1.63, -1.61, 1.75], "O84": [-0.32, -1.13, 2.54], "O236": [0.16, -2.81, -0.13], "O124": [0.83, -0.48, -2.62], "O101": [-2.24, -1.59, -1.44], "O139": [2.88, -1.43, 0.02], "O231": [-2.65, -0.27, 1.7], "O73": [0.57, 1.55, 2.74], "O217": [-2.77, 1.43, -1.25], "O198": [-1.19, 2.68, -2.82], "O70": [-2.71, -3.28, 1.52], "In37": [4.46, -0.13, 1.22], "O100": [-1.89, 0.17, -3.86], "O133": [-2.37, 1.27, 3.92], "Si162": [-1.08, 0.48, -5.19]}}, "run_times": ["r²SCAN relaxation in our DFT code (245 atoms): 64 s on 16 vCPUs (AMD EPYC).", "r²SCAN single point with a search for lower states in our DFT code, 6 runs (244 to 246 atoms): 119 to 451 s each on 16 vCPUs (AMD EPYC).", "sketches of the reaction's routes from a model of springs: 5 s on 2 vCPUs (AMD EPYC).", "searches for saddles and their ends with a learned potential, and not DFT (246 atoms): 60 s on one shared H100.", "r²SCAN single point in our DFT code, 5 runs (246 atoms): 43 to 98 s each on 16 vCPUs (AMD EPYC, Intel Xeon).", "r²SCAN relaxation of a reaction's end in our DFT code, 7 runs (244 to 246 atoms): 48 to 209 s each on 16 vCPUs (AMD EPYC, Intel Xeon).", "search of the reaction's routes with the learned potential PET-MAD (246 atoms): 1,861 s on 16 vCPUs (AMD EPYC).", "r²SCAN elastic band in our DFT code, 2 runs (246 atoms): 1,105 to 3,144 s each on 16 vCPUs (Intel Xeon).", "HSE06 relaxation in our DFT code (245 atoms): 499 s on 16 vCPUs (AMD EPYC).", "HSE06 single point with a search for lower states in our DFT code, 6 runs (244 to 246 atoms): 33 to 52 s each on one H200.", "HSE06 relaxation of a reaction's end in our DFT code, 3 runs (244 to 246 atoms): 15 to 21 s each on one H200.", "HSE06 elastic band in our DFT code (246 atoms): 129 s on one H200.", "HISS single point with a search for lower states in our DFT code, 6 runs (244 to 246 atoms): 47 to 80 s each on one H200.", "RPBE single point with a search for lower states in our DFT code, 6 runs (244 to 246 atoms): 85 to 489 s each on 16 vCPUs (AMD EPYC, Intel Xeon).", "r²SCAN+rVV10 single point with a search for lower states in our DFT code, 6 runs (244 to 246 atoms): 113 to 980 s each on 16 vCPUs (AMD EPYC, Intel Xeon).", "r²SCAN displacements of hydrogen in our DFT code, 3 runs (246 atoms): 418 to 560 s each on 16 vCPUs (Intel Xeon)."]}